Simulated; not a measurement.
{"formula": "Fe2Pd9Sb", "space_group": "P4/mmm", "property": "altermagnetism and spin splitting", "method": {"name": "r²SCAN", "program": "dft", "known_error": "Its classing of a given order agreed with a second analysis for all 137 antiferromagnets in our tests, so it is as sure as the calculated order and structure."}, "notes": ["The values leave out spin–orbit coupling.", "The remaining notes are on the crystal's structure and ground state.", "r²SCAN puts the magnetic metals Cr, Fe and Co too low in energy beside many of their compounds, so one that has been made can seem unstable, most of all where that element is among its competing phases.", "r²SCAN can give a metal moments that are too large, or that the real one lacks, and can choose the wrong order."], "values": {"is_altermagnet": false, "largest_spin_moment_within_a_sphere_μB": 3.62}, "structure": {"cell": {"a": 3.924, "c": 11.705}, "sites": [["Fe", "2g", 0, 0, 0.34], ["Pd", "1c", 0.5, 0.5, 0], ["Pd", "2e", 0, 0.5, 0.5], ["Pd", "2h", 0.5, 0.5, 0.3378], ["Pd", "4i", 0, 0.5, 0.1765], ["Sb", "1a", 0, 0, 0]], "relaxed_in": "r²SCAN", "starting_structure": "a calculated one from the Alexandria database"}, "ground_state": {"method": "r²SCAN", "program": "dft", "energy_above_hull_meV_per_atom": 26, "magnetic_order": "antiferromagnetic"}, "notes_on_the_results": {"notes": ["In the calculated order, spins are parallel out to 7.85 Å, and opposed in all of the Fe–Fe pairs at 7.96 Å and in none at 8.70 Å. The real crystal's pattern can be another.", "It isn't an altermagnet, since a translation takes one spin's atoms to the other's, which makes the two spins' bands the same at every k-point. None of the orders that were searched is one."]}}